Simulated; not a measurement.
{"molecule": "MoO(OH)", "what": "The cross section and rate for the ionisation of hydroxooxomolybdenum by electrons, with its polarisability, in the gas", "formula": "HMoO2", "ligands": {"OH": "hydroxo"}, "about": "Each species is calculated as one molecule in vacuum, in its lowest form found. Molecules are chosen to fill series, and some have never been made.", "series": ["The ions of MO(OH), in the gas", "The ions of Mo(O)X, in the gas", "The ions of MoOₙ(OH), in the gas", "The ions of MoO(OH)ₙ, in the gas"], "method": {"structure": "The lowest form found of the neutral, a quartet, from starts that the learned potential OrbMol-v2 proposed. It was relaxed in ωB97X-D3(BJ), in PySCF.", "cross_section": "The binary-encounter-Bethe (BEB) model of Kim and Rudd (Phys. Rev. A 50, 3954), a formula with no fitted constant, on the binding and kinetic energies of Hartree–Fock orbitals from PySCF 2.15.1. Those are in def2-TZVP. The level with the largest share (99%) of the orbital that ωB97X-D3(BJ)'s ion lacks is moved to ωB97M-V's vertical ionisation energy, as is any that lies above that, and the others keep Hartree–Fock's energies, which are often too deep. The rates depend strongly on those levels, so they're rougher than the peak. It's the total over all the ions that a collision gives, but leaves out excitation followed by autoionisation. Orbitals of like energies are listed together. Atoms beyond Ne have that basis uncontracted, and SBKJC core potentials, after Huo and Kim (Chem. Phys. Lett. 319, 576). Ionisation from those cores is left out.", "on_G₀W₀'s_levels": "The same sum, on ωB97X-D3(BJ)'s orbitals in that basis, with their binding energies from PySCF's G₀W₀ (density-fitted, by analytic continuation), and with no level moved. Each estimates a band of the photoelectron spectrum, without spin–orbit coupling, though beyond about 20 eV a real band often breaks up into satellites. Levels that DFT puts deeper than 40 eV only keep DFT's energies, and are marked so. A level's make-up is Löwdin's, in the free atoms' orbitals. Each spin has levels of its own, which only roughly stand for the ion's multiplets.", "dipole_and_polarisability": "ωB97M-V without its VV10 term, in PySCF, with all electrons in x2c-TZVPPall and diffuse functions. The polarisability is the electronic part alone, from the dipole in small static fields."}, "checks_against_measurements": ["On 1 measured peak cross section of a transition metal's compound, BEB on Hartree–Fock's levels is off by 0.30 Å² (2.0%), but that is too few to judge. BEB on G₀W₀'s levels is off by 9.7%.", "The rates, and the cross sections away from the peak, aren't checked.", "On 23 measured first photoelectron bands of transition metals' compounds (mostly closed shells), G₀W₀ is off by a mean of 0.25 eV (2.6%) and at most 0.7 eV, which passes the limit of 5% that was set beforehand. Their deeper levels aren't checked.", "On 16 measured polarisabilities (of hydrides, halides, three metallocenes and OsO4), ωB97M-V is off by a mean of 0.31 Å³ (3.6%), which passes the limit of 6% that was set beforehand, as do its trends. It had no case like this one, so this counts as unchecked."], "vertical_ionisation_energy_eV": {"ωB97M-V": 7.99, "PBE0-D3(BJ)": 8.11, "r²SCAN-D4": 8.17, "B2GP-PLYP-D3(BJ)": 7.93, "CCSD(T)": 8.06}, "Hartree–Fock_orbitals_[binding_eV,kinetic_eV,electrons]": [[8.7, 30.2, 1, "moved to the ionisation energy"], [11.3, 55.5, 2], [13.0, 51.2, 1], [13.6, 53.9, 1], [13.9, 59.1, 2], [14.5, 64.9, 2], [14.8, 54.5, 2], [15.2, 60.0, 2], [19.1, 54.3, 2], [32.0, 81.1, 1], [33.8, 84.8, 1], [35.6, 74.5, 2], [48.7, 51.5, 2], [51.8, 49.3, 1], [54.7, 49.7, 3], [81.5, 33.1, 1], [85.5, 32.7, 1], [559.5, 794.5, 4]], "BEB_cross_section_Å²": {"8 eV": 0.000904, "10 eV": 0.24, "12 eV": 0.511, "15 eV": 1.14, "20 eV": 2.73, "30 eV": 4.96, "50 eV": 6.87, "70 eV": 7.49, "100 eV": 7.54, "200 eV": 6.37, "500 eV": 3.94, "1000 eV": 2.44}, "its_peak": {"eV": 87, "Å²": 7.59}, "BEB_rate_coefficient_for_Maxwellian_electrons_m³_per_s": {"kT = 2 eV": {"value": 3e-16, "with_the_methods'_highest_and_lowest_ionisation_energies": [2.7e-16, 3.1e-16]}, "kT = 3 eV": {"value": 1.9e-15, "with_the_methods'_highest_and_lowest_ionisation_energies": [1.8e-15, 1.9e-15]}, "kT = 5 eV": {"value": 1.1e-14, "with_the_methods'_highest_and_lowest_ionisation_energies": [1e-14, 1.1e-14]}, "kT = 10 eV": {"value": 5.1e-14, "with_the_methods'_highest_and_lowest_ionisation_energies": [5.1e-14, 5.2e-14]}}, "on_G₀W₀'s_levels": {"G₀W₀_levels_[binding_eV,kinetic_eV,electrons,make-up]": [[8.1, 30.5, 1, "47% Mo 5s, 28% Mo 4d"], [9.5, 55.4, 2, "81% Mo 4d"], [12.1, 59.1, 2, "92% O 2p"], [12.3, 57.4, 2, "78% O 2p"], [12.4, 68.0, 1, "81% O 2p"], [12.8, 66.2, 1, "74% O 2p"], [13.2, 56.7, 2, "72% O 2p, 25% Mo 4d"], [13.5, 55.7, 2, "68% O 2p, 30% Mo 4d"], [17.5, 56.2, 2, "69% O 2p"], [27.6, 84.5, 2, "82% O 2s"], [30.6, 75.2, 2, "75% O 2s"], [44.8, 51.0, 2, "100% Mo 4p", "DFT's"], [47.2, 49.9, 3, "97% Mo 4p", "DFT's"], [47.9, 49.4, 1, "93% Mo 4p", "DFT's"], [72.7, 33.2, 1, "98% Mo 4s", "DFT's"], [74.4, 33.1, 1, "98% Mo 4s", "DFT's"], [523.2, 793.9, 4, "100% O 1s", "DFT's"]], "BEB_cross_section_Å²": {"10 eV": 0.27, "12 eV": 0.702, "15 eV": 1.85, "20 eV": 3.78, "30 eV": 6.27, "50 eV": 8.36, "70 eV": 8.97, "100 eV": 8.94, "200 eV": 7.43, "500 eV": 4.54, "1000 eV": 2.8}, "its_peak": {"eV": 82, "Å²": 9.04}, "BEB_rate_coefficient_for_Maxwellian_electrons_m³_per_s": {"kT = 2 eV": 4e-16, "kT = 3 eV": 2.6e-15, "kT = 5 eV": 1.4e-14, "kT = 10 eV": 6.7e-14}, "agreement": "Its first level, at 8.10 eV, is 1% above ωB97M-V's vertical ionisation energy. Its peak is 19% above that on Hartree–Fock's levels, and its rate at kT = 3 eV is 40% above theirs."}, "in_ωB97M-V": {"dipole_moment_D": 2.34, "mean_polarisability_Å³": 8.01}, "atoms_in_ωB97X-D3(BJ)_Å": "Mo 0.000 0.000 0.000; O -0.161 1.204 -1.149; O 0.647 -0.298 1.753; H 1.068 0.165 2.476", "run_times": ["ωB97X-D3(BJ) relaxations of a neutral species, with its vibrations, and its single points in four functionals and with spin–orbit coupling, and its ions at that structure, its Hartree–Fock orbitals and its dipole in small fields, in PySCF (4 atoms): 405 s on 4 vCPUs (Intel Xeon).", "ωB97X-D3(BJ) single points of a neutral and its cation, with the neutral's Hartree–Fock orbitals and G0W0 levels, in PySCF (4 atoms): 36 s on 4 vCPUs (Intel Xeon)."]}